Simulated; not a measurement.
{"subject": "Diffusion of W along the Σ3 (111)[1-10] symmetric tilt boundary of Cu (fcc)", "series": ["Solutes and the host's own atoms diffusing along the Σ3 (111)[1-10] symmetric tilt boundary of Cu (fcc), in which the moving element changes", "Diffusion of W along grain boundaries of Cu (fcc), in which the boundary changes", "Diffusion of W along the Σ3 (111)[1-10] symmetric tilt boundary of metals, in which the host changes"], "method": "Plane-wave PAW r²SCAN, at a cutoff of 450 eV, with no spin–orbit coupling, zero-point energy, tunnelling or entropy. The periodic cell has 144 sites and one defect, 8.8 Å from its images. Its size is fixed, as are the atoms at its second boundary, 12.4 Å away. The perfect crystal's cell has 108 sites, and meshes that are about as dense. A learned potential proposed the defect's forms and the hops between them, some of several atoms at once, within about 4.5 Å of the boundary. An optimiser of ours then relaxed on r²SCAN's forces the forms that might be lowest, and the forms and saddles of the lowest routes, aiming at 0.03 eV/Å, on 6 k-points and with a Gaussian smearing of 0.25 eV. It passed by those of the host's hops that the potential, corrected by the case's DFT results, put about 0.3 eV or more under their route's top. Hops in which atoms pass from site to site in a ring round the cell were left out. Each relaxed hop was traced from end to end, in steps that move no atom by more than about 1 Å, so a short one may have no points but its ends and its top. No frequencies were calculated. Each energy is a single point on 35 k-points, with a search for lower electronic states, extrapolated from a smearing of 0.15 eV. There the program solves a few k-points and interpolates to the rest, and the search's trials take a coarser mesh. The other methods are such single points on r²SCAN's deciding structures, on 35 k-points, scaled to their own volume of Cu: PBEsol (360 eV, lengths × 0.9964) and RPBE (360 eV, lengths × 1.0269). Lengths, charges and moments are r²SCAN's. A route is a chain of hops that carries W on without end, at least partly along the named direction, and its migration barrier is its highest point over that defect's lowest form. A guest and its vacancy or extra atom travel together, within about half the cell's width, so routes on which they part are left out. Each activation energy counts from the lowest state in its own cell, so where the boundary binds the mover it can have a higher one than the crystal and still carry more. An activation energy adds the cost of forming that defect from the lowest state of W in the same cell, with the host's atoms taken from or given to the perfect crystal.", "known_errors": "In random cases without a gap, a second search, twice as hard and on another potential, changed the easiest direction's value by 0.03 eV on average (2% of the mean value), and by over 0.1 eV in 4 of 32, and the other direction's by 0.02 eV on average (1% of the mean value), and by over 0.1 eV in 3 of 32. In tests, mostly of metals' grain boundaries, a new search in a cell of about twice the area changed the easiest direction's value by 0.15 eV on average (8% of the mean value), and by over 0.1 eV in 7 of 12, and the other direction's by 0.13 eV on average (6% of the mean value), and by over 0.1 eV in 3 of 11. One ordered boundary or interface at 0 K isn't a real one, which is more disordered and has many routes.", "lab_check": "This sort missed its lab check, of activation energies in metals. Differences between guests in one metal were off by 0.41 eV, or 148% of their measured size. Differences between metals' self-diffusion were off by 0.50 eV, or 54% of their measured size. Most guests' measurements are of the triple product, which includes segregation, and were compared with the route's top over the guest in the perfect crystal. The median of three of our higher-energy boundaries stood for a polycrystal. Each was taken in its easiest direction, though a real polycrystal needs the harder ones too.", "clean_boundary": {"method": "r²SCAN", "crystal": "fcc", "sigma": 3, "disorientation_deg": 60.0, "energy_J_m2": 0.024, "excess_volume_A": -0.0, "work_of_separation_J_m2": 3.15, "roomiest_hole_radius_A": 1.79, "roomiest_hole_radius_in_the_bulk_A": 1.79, "repeat_in_coincidence_cells": 1, "found_by": "A search of 3,379 trials on interatomic potentials, ranked by the learned PET-MAD, varied the grains' slide, the boundary's number of atoms and its repeat, at the crystal's composition. r²SCAN relaxed the lowest candidates, and this is the lowest of those that ended soundly, or the simplest that ties with it."}, "in_the_perfect_crystal": [{"defect": "W on a site", "searched": {"PET-MAD": {"starts": 5, "forms": 1}, "r²SCAN": {"forms": 1}}, "forms": [{"form": "A", "W": {"neighbours_A": {"Cu": [2.57, 2.57, 2.57, 2.57, 2.57, 2.57, 2.57, 2.57, 2.57, 2.57, 2.57, 2.57]}, "next_atom_beyond_those_A": 3.58, "Voronoi_volume_A3": 12.0, "from_the_nearest_Cu_site_A": 0.0, "Bader_charge_e": 0.57, "moment_muB": 0.0}, "over_the_lowest_form_eV": {"r²SCAN": 0.0}}], "lowest_form_over_the_lowest_state_of_W_here_eV": {"r²SCAN": 0.0, "PBEsol": 0.0, "RPBE": 0.0}}, {"defect": "W in place of Cu, with one Cu vacancy", "searched": {"PET-MAD": {"starts": 20, "forms": 5, "paths": 8}, "r²SCAN": {"forms": 5, "paths": 1}}, "forms": [{"form": "A", "W": {"neighbours_A": {"Cu": [2.56, 2.56, 2.57, 2.57, 2.57, 2.57, 2.57, 2.57, 2.57, 2.57, 2.58, 2.58]}, "next_atom_beyond_those_A": 3.56, "Voronoi_volume_A3": 12.0, "from_the_nearest_Cu_site_A": 0.02, "Bader_charge_e": 0.58, "moment_muB": 0.0}, "emptiest_Cu_site_before_it_was_emptied": {"neighbours_A": {"Cu": [2.53, 2.53, 2.53, 2.53, 2.53, 2.53, 2.53, 2.53, 2.53, 2.53, 2.53, 2.53]}, "next_atom_beyond_those_A": 3.58, "Voronoi_volume_A3": 11.4}, "nearest_atom_to_that_site_now_A": 2.47, "W_to_that_A": 4.36, "over_the_lowest_form_eV": {"r²SCAN": 0.0}}, {"form": "B", "W": {"neighbours_A": {"Cu": [2.56, 2.56, 2.56, 2.56, 2.56, 2.56, 2.56, 2.57, 2.57, 2.57, 2.57, 2.57]}, "next_atom_beyond_those_A": 3.57, "Voronoi_volume_A3": 11.9, "from_the_nearest_Cu_site_A": 0.0, "Bader_charge_e": 0.56, "moment_muB": 0.0}, "emptiest_Cu_site_before_it_was_emptied": {"neighbours_A": {"Cu": [2.53, 2.53, 2.53, 2.53, 2.53, 2.53, 2.53, 2.53, 2.53, 2.53, 2.53, 2.53]}, "next_atom_beyond_those_A": 3.58, "Voronoi_volume_A3": 11.4}, "nearest_atom_to_that_site_now_A": 2.49, "W_to_that_A": 3.57, "over_the_lowest_form_eV": {"r²SCAN": 0.04}}, {"form": "C", "W": {"neighbours_A": {"Cu": [2.56, 2.56, 2.56, 2.56, 2.57, 2.57, 2.57, 2.57, 2.57, 2.57, 2.58, 2.6]}, "next_atom_beyond_those_A": 3.57, "Voronoi_volume_A3": 12.0, "from_the_nearest_Cu_site_A": 0.02, "Bader_charge_e": 0.58, "moment_muB": 0.0}, "emptiest_Cu_site_before_it_was_emptied": {"neighbours_A": {"Cu": [2.53, 2.53, 2.53, 2.53, 2.53, 2.53, 2.53, 2.53, 2.53, 2.53, 2.53, 2.53]}, "next_atom_beyond_those_A": 3.58, "Voronoi_volume_A3": 11.4}, "nearest_atom_to_that_site_now_A": 2.44, "W_to_that_A": 5.04, "over_the_lowest_form_eV": {"r²SCAN": 0.07}}, {"form": "D", "W": {"neighbours_A": {"Cu": [2.53, 2.53, 2.53, 2.53, 2.56, 2.56, 2.6, 2.6, 2.6, 2.6, 2.61]}, "next_atom_beyond_those_A": 3.46, "Voronoi_volume_A3": 13.0, "from_the_nearest_Cu_site_A": 0.1, "Bader_charge_e": 0.59, "moment_muB": 0.0}, "emptiest_Cu_site_before_it_was_emptied": {"neighbours_A": {"Cu": [2.53, 2.53, 2.53, 2.53, 2.53, 2.53, 2.53, 2.53, 2.53, 2.53, 2.53, 2.53]}, "next_atom_beyond_those_A": 3.58, "Voronoi_volume_A3": 11.4}, "nearest_atom_to_that_site_now_A": 2.43, "W_to_that_A": 2.43, "over_the_lowest_form_eV": {"r²SCAN": 0.11}}], "lowest_form_over_the_lowest_state_of_W_here_eV": {"r²SCAN": 1.12, "PBEsol": 1.21, "RPBE": 0.97}, "main_hops": [{"hop": 1, "between_forms": ["D", "D"], "atoms_that_move_A": [["W", 2.33]], "W_at_the_top": {"neighbours_A": {"Cu": [2.42, 2.43, 2.43, 2.43, 2.72, 2.72, 2.73, 2.73]}, "next_atom_beyond_those_A": 3.27, "Voronoi_volume_A3": 14.8, "Bader_charge_e": 0.61, "moment_muB": 0.36}, "top_over_its_two_ends_eV": {"r²SCAN": [1.05, 1.05]}, "top_over_the_lowest_form_eV": {"r²SCAN": 1.15}}], "lowest_route_in_any_direction": {"hops_in_a_repeat": 5, "repeat_A": 2.53, "highest_hop": 1, "migration_barrier_eV": {"r²SCAN": 1.15, "PBEsol": 1.14, "RPBE": 1.14}}}, {"defect": "W as an interstitial, or on a site beside an interstitial Cu atom", "not_calculated": "The learned potential put this defect's forms, and any routes that it found, over 1 eV above another's."}], "at_the_boundary": [{"defect": "W on a site", "searched": {"PET-MAD": {"starts": 15, "forms": 3}, "r²SCAN": {"forms": 3}}, "forms": [{"form": "A", "W": {"height_A": 4.12, "neighbours_A": {"Cu": [2.56, 2.56, 2.56, 2.56, 2.57, 2.57, 2.57, 2.57, 2.57, 2.57, 2.57, 2.57]}, "next_atom_beyond_those_A": 3.57, "Voronoi_volume_A3": 12.0, "from_the_nearest_Cu_site_A": 0.01, "Bader_charge_e": 0.59, "moment_muB": -0.0}, "over_the_lowest_form_eV": {"r²SCAN": 0.0}}, {"form": "B", "W": {"height_A": 2.06, "neighbours_A": {"Cu": [2.56, 2.56, 2.56, 2.56, 2.56, 2.57, 2.57, 2.57, 2.57, 2.57, 2.57, 2.57]}, "next_atom_beyond_those_A": 3.57, "Voronoi_volume_A3": 12.0, "from_the_nearest_Cu_site_A": 0.01, "Bader_charge_e": 0.59, "moment_muB": -0.0}, "over_the_lowest_form_eV": {"r²SCAN": 0.02}}, {"form": "C", "W": {"height_A": 0.0, "neighbours_A": {"Cu": [2.56, 2.56, 2.56, 2.56, 2.56, 2.57, 2.58, 2.58, 2.58, 2.58, 2.58, 2.58]}, "next_atom_beyond_those_A": 3.56, "Voronoi_volume_A3": 12.0, "from_the_nearest_Cu_site_A": 0.02, "Bader_charge_e": 0.59, "moment_muB": -0.0}, "over_the_lowest_form_eV": {"r²SCAN": 0.09}}], "lowest_form_over_the_lowest_state_of_W_here_eV": {"r²SCAN": 0.0, "PBEsol": 0.0, "RPBE": 0.0}}, {"defect": "W in place of Cu, with one Cu vacancy", "searched": {"PET-MAD": {"starts": 59, "forms": 27, "paths": 46}, "r²SCAN": {"forms": 10, "paths": 1, "further_tops_looked_at": 3}}, "forms": [{"form": "A", "W": {"height_A": 2.06, "neighbours_A": {"Cu": [2.56, 2.56, 2.57, 2.57, 2.57, 2.57, 2.57, 2.57, 2.58, 2.58, 2.58, 2.58]}, "next_atom_beyond_those_A": 3.57, "Voronoi_volume_A3": 12.0, "from_the_nearest_Cu_site_A": 0.01, "Bader_charge_e": 0.6, "moment_muB": -0.0}, "emptiest_Cu_site_before_it_was_emptied": {"height_A": 2.07, "neighbours_A": {"Cu": [2.53, 2.53, 2.53, 2.53, 2.53, 2.53, 2.53, 2.53, 2.53, 2.53, 2.53, 2.53]}, "next_atom_beyond_those_A": 3.57, "Voronoi_volume_A3": 11.4}, "nearest_atom_to_that_site_now_A": 2.48, "W_to_that_A": 4.37, "over_the_lowest_form_eV": {"r²SCAN": 0.0}}, {"form": "B", "W": {"height_A": 2.05, "neighbours_A": {"Cu": [2.56, 2.57, 2.57, 2.57, 2.57, 2.57, 2.57, 2.57, 2.57, 2.57, 2.57, 2.58]}, "next_atom_beyond_those_A": 3.56, "Voronoi_volume_A3": 12.0, "from_the_nearest_Cu_site_A": 0.02, "Bader_charge_e": 0.59, "moment_muB": -0.0}, "emptiest_Cu_site_before_it_was_emptied": {"height_A": 0.0, "neighbours_A": {"Cu": [2.53, 2.53, 2.53, 2.53, 2.53, 2.53, 2.53, 2.53, 2.53, 2.53, 2.53, 2.53]}, "next_atom_beyond_those_A": 3.58, "Voronoi_volume_A3": 11.4}, "nearest_atom_to_that_site_now_A": 2.48, "W_to_that_A": 4.37, "over_the_lowest_form_eV": {"r²SCAN": 0.05}}, {"form": "C", "W": {"height_A": 2.06, "neighbours_A": {"Cu": [2.56, 2.56, 2.56, 2.57, 2.57, 2.57, 2.57, 2.57, 2.57, 2.6, 2.6, 2.6]}, "next_atom_beyond_those_A": 3.57, "Voronoi_volume_A3": 12.1, "from_the_nearest_Cu_site_A": 0.01, "Bader_charge_e": 0.6, "moment_muB": 0.0}, "emptiest_Cu_site_before_it_was_emptied": {"height_A": 2.07, "neighbours_A": {"Cu": [2.53, 2.53, 2.53, 2.53, 2.53, 2.53, 2.53, 2.53, 2.53, 2.53, 2.53, 2.53]}, "next_atom_beyond_those_A": 3.57, "Voronoi_volume_A3": 11.4}, "nearest_atom_to_that_site_now_A": 2.45, "W_to_that_A": 5.05, "over_the_lowest_form_eV": {"r²SCAN": 0.09}}, {"form": "D", "W": {"height_A": 1.96, "neighbours_A": {"Cu": [2.52, 2.52, 2.53, 2.53, 2.56, 2.56, 2.59, 2.6, 2.6, 2.61, 2.62]}, "next_atom_beyond_those_A": 3.45, "Voronoi_volume_A3": 13.0, "from_the_nearest_Cu_site_A": 0.12, "Bader_charge_e": 0.6, "moment_muB": 0.0}, "emptiest_Cu_site_before_it_was_emptied": {"height_A": 0.0, "neighbours_A": {"Cu": [2.53, 2.53, 2.53, 2.53, 2.53, 2.53, 2.53, 2.53, 2.53, 2.53, 2.53, 2.53]}, "next_atom_beyond_those_A": 3.58, "Voronoi_volume_A3": 11.4}, "nearest_atom_to_that_site_now_A": 2.41, "W_to_that_A": 2.41, "over_the_lowest_form_eV": {"r²SCAN": 0.14}}, {"form": "E", "W": {"height_A": 0.09, "neighbours_A": {"Cu": [2.53, 2.53, 2.54, 2.54, 2.56, 2.56, 2.59, 2.59, 2.61, 2.61, 2.61]}, "next_atom_beyond_those_A": 3.44, "Voronoi_volume_A3": 13.1, "from_the_nearest_Cu_site_A": 0.11, "Bader_charge_e": 0.61, "moment_muB": 0.0}, "emptiest_Cu_site_before_it_was_emptied": {"height_A": 2.07, "neighbours_A": {"Cu": [2.53, 2.53, 2.53, 2.53, 2.53, 2.53, 2.53, 2.53, 2.53, 2.53, 2.53, 2.53]}, "next_atom_beyond_those_A": 3.57, "Voronoi_volume_A3": 11.4}, "nearest_atom_to_that_site_now_A": 2.42, "W_to_that_A": 2.42, "over_the_lowest_form_eV": {"r²SCAN": 0.19}}], "lowest_form_over_the_lowest_state_of_W_here_eV": {"r²SCAN": 1.11, "PBEsol": 1.21, "RPBE": 0.96}, "main_hops": [{"hop": 1, "between_forms": ["E", "D"], "atoms_that_move_A": [["W", 2.3]], "W_at_the_top": {"height_A": 1.01, "neighbours_A": {"Cu": [2.43, 2.43, 2.43, 2.44, 2.72, 2.72, 2.72, 2.73]}, "next_atom_beyond_those_A": 3.09, "Voronoi_volume_A3": 14.8, "Bader_charge_e": 0.61, "moment_muB": 0.08}, "top_over_its_two_ends_eV": {"r²SCAN": [0.94, 0.98]}, "top_over_the_lowest_form_eV": {"r²SCAN": 1.13}}], "lowest_route_along_[1-10]": {"hops_in_a_repeat": 6, "repeat_A": {"[1-10]": 1.26, "[11-2]": 2.19}, "highest_hop": 1, "migration_barrier_eV": {"r²SCAN": 1.13, "PBEsol": 1.1, "RPBE": 1.12}}, "lowest_route_along_[11-2]": {"hops_in_a_repeat": 6, "repeat_A": {"[1-10]": 1.26, "[11-2]": 2.19}, "highest_hop": 1, "migration_barrier_eV": {"r²SCAN": 1.13, "PBEsol": 1.1, "RPBE": 1.12}}}, {"defect": "W as an interstitial, or on a site beside an interstitial Cu atom", "not_calculated": "The learned potential put this defect's forms, and any routes that it found, over 1 eV above another's."}], "result": {"in the perfect crystal": {"carried_in_r²SCAN_by": "W in place of Cu, with one Cu vacancy", "activation_energy_eV": {"r²SCAN": 2.27, "PBEsol": 2.36, "RPBE": 2.11}}, "along [1-10]": {"carried_in_r²SCAN_by": "W in place of Cu, with one Cu vacancy", "activation_energy_eV": {"r²SCAN": 2.24, "PBEsol": 2.31, "RPBE": 2.08}}, "along [11-2]": {"carried_in_r²SCAN_by": "W in place of Cu, with one Cu vacancy", "activation_energy_eV": {"r²SCAN": 2.24, "PBEsol": 2.31, "RPBE": 2.08}}, "segregation_energy_eV_negative_if_bound": {"r²SCAN": -0.05, "PBEsol": -0.05, "RPBE": -0.05}, "easiest_top_over_the_lowest_state_in_the_perfect_crystal_eV": {"r²SCAN": 2.19, "PBEsol": 2.27, "RPBE": 2.03}, "easiest_direction_less_the_perfect_crystal_eV": {"r²SCAN": -0.03, "PBEsol": -0.05, "RPBE": -0.03}, "agreement": "In r²SCAN, PBEsol and RPBE the difference is within 0.05 eV of zero.", "with_the_segregation_energy_counted": {"about": "That difference plus the segregation energy is the change in the activation energy of the flux of W, while it's dilute and in equilibrium with the perfect crystal. A strongly bound one soon fills its sites, and then gains less.", "easiest_direction_less_the_perfect_crystal_eV": {"r²SCAN": -0.08, "PBEsol": -0.09, "RPBE": -0.08}, "agreement": "The methods agree on the sign. In r²SCAN, PBEsol and RPBE that flux has a lower activation energy along the boundary. They span 0.01 eV, or 11% of the largest."}, "log10_rates": {"about": "The common logarithm of (kT/h) exp(−E/kT), per second, with that activation energy as E. The prefactor is assumed, and entropies and correlation are left out, so it may be off by a few powers of ten.", "at_100_C": {"easiest direction": {"r²SCAN": -17.4, "PBEsol": -18.3, "RPBE": -15.2, "spread": 3.1}, "perfect crystal": {"r²SCAN": -17.8, "PBEsol": -19.0, "RPBE": -15.6, "spread": 3.4}}, "at_400_C": {"easiest direction": {"r²SCAN": -3.6, "PBEsol": -4.1, "RPBE": -2.4, "spread": 1.7}, "perfect crystal": {"r²SCAN": -3.8, "PBEsol": -4.5, "RPBE": -2.7, "spread": 1.8}}}}, "structures": {"of": "W in place of Cu, with one Cu vacancy, at the boundary, relaxed in r²SCAN", "cell_A": [[7.5851, -4.3793, 0.0], [7.5851, 4.3793, 0.0], [0.0, 0.0, 24.7719]], "boundary_at_z_A": 12.39, "symbols": "Cu Cu Cu Cu Cu Cu Cu Cu Cu Cu Cu Cu Cu Cu Cu Cu Cu Cu Cu Cu Cu Cu Cu Cu Cu Cu Cu Cu Cu Cu Cu Cu Cu Cu Cu Cu Cu Cu Cu Cu Cu Cu Cu Cu Cu Cu Cu Cu Cu Cu Cu Cu Cu Cu Cu Cu Cu Cu Cu Cu Cu Cu Cu Cu Cu Cu Cu Cu Cu Cu Cu Cu Cu Cu Cu Cu Cu Cu Cu Cu Cu Cu Cu Cu Cu Cu Cu Cu Cu Cu Cu Cu Cu Cu Cu Cu Cu Cu Cu Cu Cu Cu Cu Cu Cu Cu Cu Cu Cu Cu Cu Cu Cu Cu Cu Cu Cu Cu Cu Cu Cu Cu Cu Cu Cu Cu Cu Cu Cu Cu Cu Cu Cu Cu Cu Cu Cu Cu Cu Cu Cu Cu W", "lowest_form_A": [[1.26, 0.0, 0.0], [3.79, -0.0, 0.0], [5.06, 2.19, 0.0], [5.06, -2.19, 0.0], [6.32, -0.0, 0.0], [7.58, 2.19, 0.0], [7.58, -2.19, 0.0], [8.85, 0.0, 0.0], [10.11, 2.19, 0.0], [10.11, -2.19, 0.0], [11.38, -0.0, 0.0], [13.91, -0.0, 0.0], [1.26, 1.46, 2.07], [2.52, 0.73, 4.12], [1.26, 0.0, 6.18], [1.23, 1.47, 8.23], [1.22, -0.01, 12.41], [2.52, 0.73, 14.46], [1.26, 1.46, 16.52], [1.26, 0.0, 18.58], [2.52, 0.73, 20.64], [1.26, 1.46, 22.7], [3.79, 1.46, 2.07], [5.06, 0.73, 4.13], [3.79, 0.0, 6.18], [3.81, 1.48, 8.23], [5.1, 0.76, 10.32], [3.8, -0.01, 12.41], [5.06, 0.73, 14.47], [3.79, 1.46, 16.52], [3.79, 0.0, 18.58], [5.05, 0.73, 20.64], [3.79, 1.46, 22.7], [5.06, 3.65, 2.07], [6.33, 2.92, 4.13], [5.07, 2.2, 6.19], [5.08, 3.65, 8.28], [5.05, 2.2, 12.38], [6.32, 2.92, 14.44], [5.06, 3.65, 16.52], [5.05, 2.19, 18.58], [6.32, 2.92, 20.64], [5.05, 3.65, 22.7], [5.05, -0.73, 2.06], [6.31, -1.45, 4.12], [5.05, -2.18, 6.19], [5.05, -0.72, 8.26], [6.31, -1.45, 10.32], [5.06, -2.2, 12.39], [6.31, -1.46, 14.45], [5.05, -0.73, 16.52], [5.05, -2.19, 18.58], [6.32, -1.46, 20.64], [5.05, -0.73, 22.71], [6.32, 1.46, 2.07], [7.58, 0.73, 4.13], [6.31, 0.01, 6.2], [6.33, 1.49, 8.27], [7.57, 0.75, 10.32], [6.32, 0.0, 12.38], [7.58, 0.73, 14.45], [6.32, 1.46, 16.52], [6.32, 0.0, 18.58], [7.58, 0.73, 20.64], [6.32, 1.46, 22.71], [7.59, 3.65, 2.07], [8.85, 2.92, 4.13], [7.59, 2.19, 6.21], [7.57, 3.65, 8.28], [8.8, 2.89, 10.32], [7.55, 2.19, 12.37], [8.84, 2.92, 14.46], [7.58, 3.65, 16.52], [7.58, 2.19, 18.58], [8.85, 2.92, 20.64], [7.58, 3.65, 22.71], [7.58, -0.73, 2.07], [8.85, -1.46, 4.12], [7.57, -2.17, 6.18], [7.57, -0.71, 8.25], [8.82, -1.42, 10.32], [7.58, -2.19, 12.39], [8.84, -1.45, 14.47], [7.58, -0.72, 16.52], [7.58, -2.19, 18.58], [8.85, -1.46, 20.64], [7.58, -0.73, 22.7], [8.85, 1.46, 2.07], [10.11, 0.72, 4.12], [8.85, -0.0, 6.19], [8.84, 1.45, 8.26], [10.11, 0.73, 10.32], [8.83, 0.02, 12.39], [10.11, 0.73, 14.45], [8.85, 1.46, 16.52], [8.85, -0.0, 18.58], [10.11, 0.73, 20.65], [8.85, 1.46, 22.71], [10.11, 3.65, 2.07], [11.38, 2.92, 4.12], [10.11, 2.17, 6.18], [10.1, 3.62, 8.23], [11.39, 2.89, 10.32], [10.1, 2.2, 12.39], [11.38, 2.91, 14.46], [10.11, 3.65, 16.52], [10.11, 2.19, 18.58], [11.37, 2.92, 20.64], [10.11, 3.65, 22.7], [10.11, -0.73, 2.06], [11.38, -1.46, 4.13], [10.11, -2.19, 6.18], [10.12, -0.74, 8.26], [11.42, -1.42, 10.32], [10.1, -2.15, 12.41], [11.38, -1.45, 14.47], [10.11, -0.73, 16.52], [10.11, -2.19, 18.58], [11.37, -1.46, 20.64], [10.11, -0.73, 22.71], [11.38, 1.46, 2.06], [12.64, 0.73, 4.13], [11.38, -0.0, 6.2], [11.38, 1.44, 8.25], [12.65, 0.72, 10.32], [11.37, 0.01, 12.38], [12.64, 0.73, 14.45], [11.37, 1.46, 16.52], [11.37, 0.0, 18.58], [12.64, 0.73, 20.64], [11.38, 1.46, 22.71], [13.9, 1.46, 2.07], [15.17, 0.73, 4.13], [13.91, 0.01, 6.2], [13.89, 1.47, 8.26], [15.12, 0.71, 10.32], [13.88, -0.01, 12.37], [15.16, 0.73, 14.47], [13.9, 1.46, 16.52], [13.9, 0.0, 18.58], [15.17, 0.73, 20.64], [13.9, 1.46, 22.7], [2.52, 0.73, 10.32]], "top_of_the_easiest_route_A": [[1.26, 0.0, 0.0], [3.79, 0.0, 0.0], [5.06, 2.19, 0.0], [5.06, -2.19, 0.0], [6.32, 0.0, 0.0], [7.58, 2.19, 0.0], [7.58, -2.19, 0.0], [8.85, 0.0, 0.0], [10.11, 2.19, 0.0], [10.11, -2.19, 0.0], [11.38, 0.0, 0.0], [13.91, 0.0, 0.0], [1.25, 1.45, 2.07], [2.49, 0.71, 4.14], [1.21, -0.02, 6.2], [1.21, 1.41, 8.3], [2.57, 0.77, 14.37], [1.32, 1.5, 16.49], [1.31, 0.03, 18.57], [2.55, 0.75, 20.64], [1.28, 1.47, 22.7], [3.77, 1.45, 2.07], [5.02, 0.71, 4.15], [3.73, -0.02, 6.22], [3.7, 1.42, 8.33], [4.96, 0.72, 10.36], [4.01, 0.01, 12.51], [5.14, 0.78, 14.51], [3.83, 1.49, 16.52], [3.83, 0.03, 18.58], [5.08, 0.75, 20.64], [3.8, 1.47, 22.7], [5.04, 3.64, 2.07], [6.27, 2.9, 4.13], [4.99, 2.16, 6.22], [4.97, 3.62, 8.27], [6.24, 2.89, 10.31], [5.12, 2.24, 12.43], [6.4, 2.98, 14.45], [5.12, 3.69, 16.54], [5.09, 2.22, 18.59], [6.35, 2.94, 20.64], [5.07, 3.66, 22.7], [5.04, -0.74, 2.07], [6.28, -1.48, 4.13], [4.99, -2.2, 6.17], [4.99, -0.75, 8.27], [6.26, -1.47, 10.31], [5.14, -2.16, 12.38], [6.38, -1.42, 14.44], [5.11, -0.7, 16.53], [5.11, -2.16, 18.58], [6.35, -1.44, 20.64], [5.07, -0.72, 22.7], [6.3, 1.45, 2.07], [7.54, 0.71, 4.12], [6.27, -0.03, 6.2], [6.24, 1.42, 8.27], [7.52, 0.66, 10.3], [6.43, 0.04, 12.4], [7.64, 0.8, 14.45], [6.38, 1.51, 16.53], [6.36, 0.03, 18.58], [7.61, 0.76, 20.64], [6.33, 1.47, 22.7], [7.56, 3.64, 2.07], [8.81, 2.9, 4.13], [7.52, 2.15, 6.18], [7.49, 3.61, 8.21], [8.72, 2.77, 10.19], [7.66, 2.29, 12.35], [8.91, 2.99, 14.4], [7.65, 3.7, 16.5], [7.63, 2.23, 18.58], [8.88, 2.94, 20.64], [7.6, 3.66, 22.7], [7.57, -0.74, 2.07], [8.82, -1.49, 4.13], [7.54, -2.22, 6.19], [7.53, -0.78, 8.26], [8.85, -1.56, 10.34], [7.69, -2.21, 12.37], [8.89, -1.4, 14.48], [7.63, -0.68, 16.52], [7.63, -2.16, 18.57], [8.87, -1.43, 20.64], [7.6, -0.72, 22.7], [8.83, 1.45, 2.07], [10.07, 0.72, 4.13], [8.8, -0.04, 6.17], [8.78, 1.39, 8.2], [10.06, 0.7, 10.31], [8.9, 0.08, 12.38], [10.17, 0.78, 14.44], [8.9, 1.51, 16.5], [8.89, 0.04, 18.58], [10.14, 0.75, 20.64], [8.86, 1.47, 22.7], [10.09, 3.64, 2.07], [11.33, 2.91, 4.13], [10.05, 2.18, 6.19], [10.03, 3.65, 8.3], [11.28, 2.99, 10.34], [10.13, 2.31, 12.37], [11.44, 2.94, 14.48], [10.17, 3.7, 16.49], [10.15, 2.22, 18.57], [11.41, 2.94, 20.64], [10.13, 3.66, 22.7], [10.1, -0.74, 2.07], [11.34, -1.48, 4.15], [10.06, -2.22, 6.22], [10.05, -0.77, 8.27], [11.31, -1.52, 10.36], [10.22, -1.98, 12.51], [11.46, -1.4, 14.52], [10.16, -0.68, 16.53], [10.15, -2.16, 18.58], [11.4, -1.44, 20.64], [10.13, -0.72, 22.7], [11.36, 1.45, 2.07], [12.6, 0.71, 4.12], [11.31, -0.02, 6.2], [11.29, 1.46, 8.25], [12.54, 0.74, 10.29], [11.46, 0.1, 12.4], [12.72, 0.77, 14.45], [11.44, 1.49, 16.52], [11.42, 0.03, 18.58], [12.67, 0.75, 20.64], [11.39, 1.47, 22.7], [13.89, 1.45, 2.07], [15.13, 0.71, 4.13], [13.84, -0.03, 6.18], [13.8, 1.45, 8.2], [14.97, 0.71, 10.19], [14.01, 0.04, 12.35], [15.26, 0.77, 14.4], [13.97, 1.49, 16.5], [13.95, 0.03, 18.58], [15.2, 0.75, 20.64], [13.92, 1.47, 22.7], [1.9, 0.38, 11.38]]}, "run_times": ["search for forms and paths on the learned potential PET-MAD, 12 runs (107 to 144 atoms): 1 to 2,587 s each on 8 vCPUs (AMD EPYC 9755, Intel Xeon).", "search for forms and paths on the learned potential PET-MAD, 2 runs (143 to 145 atoms): 299 to 4,950 s each on 16 vCPUs (AMD EPYC, AMD EPYC 9755).", "force constants on the learned potential PET-MAD, from which DFT's optimiser starts, 7 runs (143 to 144 atoms): 62 to 162 s each on 8 vCPUs (AMD EPYC 9755).", "r²SCAN relaxations of forms, paths and saddles in the DFT code, 8 runs (143 to 144 atoms): 16 to 55 s each on one H100.", "r²SCAN single point, with a search for lower electronic states, in the DFT code, 15 runs (107 to 144 atoms): 29 to 76 s each on one H100.", "PBEsol stresses of the perfect crystal, for its lattice, in the DFT code (1 atoms): 4 s on 16 vCPUs (AMD EPYC).", "PBEsol single point, with a search for lower electronic states, in the DFT code, 9 runs (107 to 144 atoms): 20 to 32 s each on one H100.", "RPBE stresses of the perfect crystal, for its lattice, in the DFT code (1 atoms): 5 s on 16 vCPUs (AMD EPYC).", "RPBE single point, with a search for lower electronic states, in the DFT code, 9 runs (107 to 144 atoms): 22 to 39 s each on one H100.", "r²SCAN single point, with a search for lower electronic states, in the DFT code, 2 runs (108 to 144 atoms): 371 to 880 s each on 16 vCPUs (AMD EPYC).", "PBEsol single point, with a search for lower electronic states, in the DFT code (144 atoms): 567 s on 16 vCPUs (AMD EPYC).", "RPBE single point, with a search for lower electronic states, in the DFT code (144 atoms): 441 s on 16 vCPUs (AMD EPYC).", "r²SCAN relaxations of forms, paths and saddles in the DFT code, 6 runs (107 to 108 atoms): 463 to 1,531 s each on 8 vCPUs (AMD EPYC 9755).", "PBEsol single point, with a search for lower electronic states, in the DFT code (108 atoms): 311 s on 8 vCPUs (AMD EPYC).", "RPBE single point, with a search for lower electronic states, in the DFT code (108 atoms): 339 s on 8 vCPUs (AMD EPYC)."]}